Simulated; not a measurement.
{"material": "amorphous SiO₂/largely crystalline HfO₂ with an oxide layer of 50% B and 50% Sc", "family": "dipole layers between amorphous silica and largely crystalline hafnia", "design": {"dopant": "B", "codopant": "Sc", "share": 50}, "added_cations_1e14_per_cm2": {"B": 3.63, "Sc": 3.63}, "method": "Learned potentials made this structure. NEP89 quenched the two films, and PET-MAD relaxed them, and then, with every mass set to 25 u, melted the middle of the stack at 5000 K, held it at 3200 K for 4.5 ps, cooled it to 1400 K in 9 ps and then to 100 K, and relaxed it. r²SCAN at 500 eV (PAW, Γ point, dipole correction) then relaxed it for up to 12 steps, towards 0.12 eV/Å. Atoms tagged 0 stayed where the potentials put them, and those tagged 2 moved as one body. The undoped stacks' and crystalline oxides' values were calculated beforehand in the DFT code, with the same PAW files. A threshold shift is the vacuum step of a blank, which is the same stack with a layer of HfO₂, less this stack's.", "check_against_measurements": "This method missed its check: for six elements, differences between mean shifts were 0.32 V off, where 0.25 was allowed and predicting no change gives 0.44. That supports a large change's direction, and not its size. The other quantities are unchecked. No measured shift was compared for B. Measured with Sc alone, in other stacks: −0.05 V for a whole film of its oxide, with fixed charge taken out (Adachi et al., ECS Transactions 11(4), 157, 2007).", "limits": "There is no silicon channel, gate metal or fixed charge, and the layer was put at the interface by hand. The potentials have no explicit long-range electrostatics. PET-MAD's energies favour large dipoles more than r²SCAN's do, so it probably exaggerates differences between layers. The slab's free faces can set its gap. The melt's height is fixed by an assumed volume for each oxide, which the added thickness mostly repeats.", "note": "This is one small glass. Its step scatters from glass to glass by 0.6 to 1.2 V, depending on the layer, so only the mean of many is a prediction. A state's shares are as the DFT code divides it among the atoms, and another division would give other shares.", "zero_of_the_shifts": "The blank only adds HfO₂ to HfO₂, which should shift nothing, yet its vacuum step lies 0.26 ± 0.05 V from that of the stack with no layer, for an unknown cause. So the zero of these shifts is unsure by about that much, and those from the blank were mostly more negative than the measured ones. This layer's mean shift is negative from the blank and positive from the stack with no layer, so the calculation doesn't show which way it moves a threshold.", "threshold_shift_of_all_cells_V": {"mean": -0.208, "standard_error": 0.075, "cells": 126, "mean_from_the_stack_with_no_layer": 0.061}, "r2SCAN": {"vacuum_step_hafnia_less_silica_eV": -2.735, "slab_gap_eV": 3.369, "highest_filled_state_shares": {"Si": 0.04, "O": 0.95, "Hf": 0.0, "B": 0.0, "Sc": 0.01}, "lowest_empty_state_shares": {"Si": 0.0, "O": 0.39, "Hf": 0.6, "B": 0.0, "Sc": 0.0}, "threshold_shift_V": 1.343, "largest_force_left_eV_per_angstrom": 1.033, "dopants": {"B": {"effective_coordination_number": 2.64, "oxygen_bond_angstrom": 1.341, "share_of_its_oxygens_on_Si": 0.0, "share_of_its_oxygens_on_Hf": 0.64}, "Sc": {"effective_coordination_number": 4.53, "oxygen_bond_angstrom": 2.032, "share_of_its_oxygens_on_Si": 0.4, "share_of_its_oxygens_on_Hf": 0.4}}, "Si_O_Si_bridges": 45, "oxygens_on_one_Si": 6, "O_O_bonds": 0}, "structure_from_the_learned_potentials": {"cell_angstrom": [10.5, 10.5, 29.0], "elements": "Si O O O O O O O O O Si Si O Si O O O O O Si O O Si Si Si O O Si O O O O O Si Si Si Si O O O Si O Si O O Si O Si O O O O O O O Si Si O O Si O Si Si O O Si O O O O O Si Hf Hf O Hf Hf O O O Hf O Hf O O O O O O O O O O O Hf Hf O O O O O O O O O O O Hf O O O Hf O Hf Hf O Hf O O Hf O Hf Hf O O Hf O O Hf O O Hf Hf O Hf O O O Hf O Hf O O Hf B O B O O B O O O O O Sc O Sc O B O Sc O Sc", "tags": "01001000000011111010000110011010001111010101011010101011001001100001111011121212221222222221112211222112122112121211121212221112211121211112122111111111111111111111", "positions_angstrom": [[1.001, 0.464, 6.399], [0.293, 8.872, 10.168], [0.733, 9.462, 5.772], [10.414, 1.648, 6.057], [2.995, 8.771, 12.461], [9.079, 9.995, 8.736], [3.467, 5.588, 7.611], [7.79, 6.24, 5.411], [2.524, 7.428, 5.786], [0.857, 7.606, 7.724], [3.625, 1.691, 6.862], [9.263, 5.832, 5.994], [9.247, 2.067, 12.295], [4.181, 9.621, 11.864], [6.471, 2.131, 12.539], [8.056, 4.326, 12.229], [6.723, 6.467, 11.812], [1.061, 4.887, 7.96], [0.57, 0.895, 13.373], [0.24, 6.236, 8.354], [2.949, 3.075, 7.349], [9.174, 3.035, 8.09], [0.988, 7.881, 6.121], [7.97, 5.615, 11.222], [2.584, 4.025, 11.491], [4.939, 6.402, 5.463], [7.831, 2.153, 6.033], [0.307, 1.701, 11.94], [9.011, 6.83, 11.149], [4.55, 7.909, 7.543], [5.047, 1.876, 10.235], [6.599, 3.22, 8.09], [0.977, 0.293, 8.005], [2.572, 4.368, 8.223], [7.875, 2.754, 11.866], [0.086, 10.263, 9.337], [0.0, 7.471, 10.971], [7.447, 8.958, 10.568], [10.41, 6.859, 5.401], [5.525, 8.751, 12.226], [3.802, 6.824, 6.578], [7.784, 2.382, 10.304], [9.294, 2.764, 6.467], [7.919, 4.876, 9.755], [5.089, 1.95, 6.195], [6.332, 7.892, 11.14], [2.755, 4.136, 9.84], [7.906, 3.385, 9.068], [1.322, 2.955, 11.781], [3.947, 0.714, 8.096], [4.208, 0.68, 12.392], [9.305, 6.053, 7.618], [0.287, 0.888, 10.522], [6.349, 5.993, 7.573], [0.533, 6.331, 9.926], [4.892, 2.027, 11.833], [7.565, 9.588, 9.067], [6.233, 4.165, 5.636], [10.389, 10.399, 15.889], [6.339, 5.727, 5.966], [6.504, 0.295, 8.841], [4.956, 0.531, 9.327], [9.904, 0.663, 14.5], [2.498, 0.951, 5.951], [7.126, 8.416, 8.048], [6.422, 2.822, 6.504], [9.533, 4.225, 5.741], [0.537, 7.548, 12.454], [5.544, 7.312, 9.837], [3.96, 3.3, 12.091], [4.315, 9.842, 10.23], [5.906, 7.376, 8.278], [1.808, 2.543, 19.473], [8.831, 2.547, 19.576], [7.089, 1.485, 19.795], [8.83, 6.983, 23.17], [5.214, 7.736, 19.476], [1.827, 8.237, 21.586], [3.437, 9.281, 19.882], [1.83, 0.263, 21.78], [3.579, 9.65, 22.07], [5.329, 8.238, 21.588], [7.131, 5.353, 18.31], [0.082, 5.833, 23.594], [3.579, 3.026, 23.541], [8.83, 5.511, 21.784], [0.079, 8.273, 23.542], [5.328, 2.987, 21.584], [7.075, 3.025, 23.54], [7.079, 8.276, 23.545], [3.581, 0.586, 23.594], [1.809, 6.41, 17.491], [4.271, 3.847, 16.553], [0.122, 9.319, 19.815], [3.58, 4.398, 22.069], [0.079, 9.648, 22.072], [9.862, 4.963, 16.067], [2.05, 7.573, 15.378], [0.08, 3.025, 23.539], [7.078, 0.586, 23.599], [1.83, 2.988, 21.585], [7.242, 9.338, 19.912], [8.789, 1.224, 17.904], [3.58, 5.836, 23.597], [7.034, 6.839, 19.744], [8.828, 8.238, 21.588], [5.331, 0.262, 21.78], [0.01, 0.06, 18.078], [1.725, 3.913, 17.985], [5.328, 5.512, 21.781], [0.075, 4.035, 19.938], [7.079, 9.648, 22.074], [3.423, 10.382, 16.179], [1.831, 6.983, 23.168], [5.412, 2.596, 19.505], [8.994, 1.97, 14.946], [7.043, 10.486, 18.235], [8.828, 0.261, 21.785], [5.287, 6.158, 17.984], [5.33, 1.733, 23.168], [1.678, 8.726, 17.586], [8.829, 1.734, 23.169], [5.329, 6.983, 23.17], [7.078, 5.837, 23.594], [3.757, 4.057, 19.696], [3.667, 0.038, 18.264], [3.612, 1.534, 19.735], [0.08, 0.586, 23.595], [1.83, 1.735, 23.168], [3.421, 6.704, 19.532], [1.832, 0.967, 18.045], [1.782, 7.869, 19.498], [7.078, 4.399, 22.069], [0.054, 1.478, 19.677], [0.08, 4.399, 22.069], [5.337, 1.141, 17.985], [7.048, 4.1, 19.977], [0.176, 6.703, 19.644], [8.848, 7.9, 19.502], [1.832, 5.513, 21.778], [0.041, 5.185, 18.179], [3.575, 8.277, 23.54], [8.828, 2.987, 21.586], [3.48, 5.12, 18.001], [1.846, 7.62, 16.669], [5.264, 10.389, 14.49], [8.792, 5.847, 15.846], [8.891, 7.091, 15.371], [8.672, 10.172, 14.021], [4.329, 10.378, 15.316], [7.544, 5.239, 16.146], [8.868, 3.878, 18.088], [5.309, 9.118, 18.082], [2.445, 5.402, 12.29], [6.304, 2.654, 15.596], [7.02, 0.891, 14.646], [8.847, 6.424, 18.088], [8.351, 3.353, 16.208], [8.917, 9.104, 17.852], [5.521, 3.314, 16.531], [7.219, 10.212, 16.216], [8.761, 8.976, 15.736], [6.216, 3.515, 17.751], [2.193, 7.163, 13.278]]}, "structure_after_r2SCAN": {"cell_angstrom": [10.5, 10.5, 29.0], "elements": "Si O O O O O O O O O Si Si O Si O O O O O Si O O Si Si Si O O Si O O O O O Si Si Si Si O O O Si O Si O O Si O Si O O O O O O O Si Si O O Si O Si Si O O Si O O O O O Si Hf Hf O Hf Hf O O O Hf O Hf O O O O O O O O O O O Hf Hf O O O O O O O O O O O Hf O O O Hf O Hf Hf O Hf O O Hf O Hf Hf O O Hf O O Hf O O Hf Hf O Hf O O O Hf O Hf O O Hf B O B O O B O O O O O Sc O Sc O B O Sc O Sc", "tags": "01001000000011111010000110011010001111010101011010101011001001100001111011121212221222222221112211222112122112121211121212221112211121211112122111111111111111111111", "positions_angstrom": [[1.001, 0.464, 6.399], [0.313, 8.929, 10.2], [0.733, 9.462, 5.772], [10.414, 1.648, 6.057], [3.007, 8.857, 12.425], [9.079, 9.995, 8.736], [3.467, 5.588, 7.611], [7.79, 6.24, 5.411], [2.524, 7.428, 5.786], [0.857, 7.606, 7.724], [3.625, 1.691, 6.862], [9.263, 5.832, 5.994], [9.308, 1.962, 12.449], [4.246, 9.63, 11.859], [6.526, 2.309, 12.44], [8.292, 4.323, 12.186], [6.795, 6.438, 11.835], [1.061, 4.887, 7.96], [1.217, 0.905, 12.939], [0.24, 6.236, 8.354], [2.949, 3.075, 7.349], [9.174, 3.035, 8.09], [0.988, 7.881, 6.121], [8.045, 5.612, 11.211], [2.64, 4.008, 11.422], [4.939, 6.402, 5.463], [7.831, 2.153, 6.033], [0.394, 1.776, 11.804], [9.058, 6.85, 11.148], [4.55, 7.909, 7.543], [5.075, 1.871, 10.252], [6.599, 3.22, 8.09], [0.977, 0.293, 8.005], [2.572, 4.368, 8.223], [7.988, 2.766, 11.868], [0.081, 10.28, 9.313], [0.044, 7.499, 10.96], [7.424, 8.953, 10.575], [10.41, 6.859, 5.401], [5.488, 8.631, 12.221], [3.802, 6.824, 6.578], [7.986, 2.369, 10.308], [9.294, 2.764, 6.467], [7.896, 4.876, 9.756], [5.089, 1.95, 6.195], [6.349, 7.836, 11.133], [2.847, 4.101, 9.8], [7.906, 3.385, 9.068], [1.213, 3.152, 11.634], [3.947, 0.714, 8.096], [4.457, 0.621, 12.498], [9.305, 6.053, 7.618], [0.226, 0.993, 10.406], [6.349, 5.993, 7.573], [0.565, 6.361, 9.917], [4.978, 2.014, 11.856], [7.565, 9.588, 9.067], [6.233, 4.165, 5.636], [11.63, 10.01, 15.551], [6.339, 5.727, 5.966], [6.504, 0.295, 8.841], [4.966, 0.547, 9.323], [11.015, 0.329, 14.266], [2.498, 0.951, 5.951], [7.126, 8.416, 8.048], [6.422, 2.822, 6.504], [9.533, 4.225, 5.741], [0.675, 7.481, 12.411], [5.567, 7.255, 9.838], [3.891, 3.166, 12.109], [4.355, 9.856, 10.24], [5.906, 7.376, 8.278], [3.112, 2.096, 19.171], [10.135, 2.076, 19.287], [8.36, 1.036, 19.5], [10.125, 6.46, 22.894], [6.487, 7.279, 19.208], [3.121, 7.715, 21.31], [4.714, 8.823, 19.588], [3.124, -0.26, 21.504], [4.874, 9.127, 21.794], [6.624, 7.715, 21.312], [8.397, 4.939, 18.079], [1.377, 5.311, 23.318], [4.874, 2.504, 23.265], [10.124, 4.988, 21.508], [1.374, 7.75, 23.266], [6.622, 2.464, 21.308], [8.37, 2.503, 23.264], [8.373, 7.753, 23.269], [4.875, 0.064, 23.318], [3.066, 6.065, 17.211], [5.531, 3.509, 16.289], [1.378, 8.86, 19.571], [4.874, 3.876, 21.793], [1.374, 9.125, 21.796], [11.071, 4.609, 15.823], [2.742, 7.294, 15.158], [1.375, 2.502, 23.263], [8.373, 0.063, 23.323], [3.124, 2.465, 21.308], [8.551, 8.888, 19.652], [10.087, 0.749, 17.669], [4.875, 5.313, 23.321], [8.316, 6.4, 19.503], [10.123, 7.715, 21.312], [6.626, -0.261, 21.504], [1.323, -0.398, 17.773], [3.001, 3.521, 17.72], [6.623, 4.99, 21.505], [1.346, 3.554, 19.657], [8.374, 9.126, 21.798], [4.792, 9.723, 15.91], [3.126, 6.46, 22.892], [6.698, 2.156, 19.204], [10.157, 1.558, 14.91], [8.332, 10.047, 17.959], [10.123, -0.261, 21.509], [6.556, 5.738, 17.754], [6.625, 1.211, 22.892], [2.751, 8.369, 17.365], [10.124, 1.211, 22.893], [6.623, 6.461, 22.894], [8.372, 5.314, 23.318], [5.036, 3.603, 19.406], [4.975, -0.397, 17.974], [4.904, 1.076, 19.458], [1.375, 0.063, 23.319], [3.125, 1.212, 22.892], [4.676, 6.254, 19.272], [3.146, 0.559, 17.709], [3.04, 7.42, 19.224], [8.372, 3.876, 21.793], [1.38, 1.011, 19.376], [1.375, 3.876, 21.793], [6.61, 0.723, 17.674], [8.326, 3.633, 19.707], [1.462, 6.235, 19.378], [10.128, 7.482, 19.22], [3.127, 4.99, 21.502], [1.299, 4.747, 17.901], [4.87, 7.754, 23.264], [10.123, 2.465, 21.31], [4.727, 4.729, 17.736], [2.851, 7.276, 16.439], [6.421, 10.242, 14.111], [10.011, 5.51, 15.602], [10.117, 6.724, 15.068], [9.794, 9.834, 13.789], [5.592, 9.948, 14.987], [8.756, 4.939, 15.933], [10.129, 3.447, 17.827], [6.619, 8.687, 17.855], [2.631, 5.409, 12.175], [7.536, 2.369, 15.27], [8.226, 0.574, 14.399], [10.121, 6.008, 17.831], [9.517, 3.045, 15.953], [10.168, 8.68, 17.549], [6.771, 2.976, 16.234], [8.388, 9.819, 15.94], [9.943, 8.593, 15.426], [7.499, 3.108, 17.453], [2.41, 7.113, 13.119]]}, "run_times": ["melt and quench of 2 cells with the learned potential PET-MAD, 64 runs (164 atoms): 2,344 to 6,112 s each on 4 vCPUs (AMD EPYC, Intel Xeon).", "r²SCAN relaxation, 128 runs (164 atoms): 100 to 1,274 s each on 16 vCPUs (AMD EPYC, Intel Xeon).", "HSE06 single point, 4 runs (164 atoms): 484 to 896 s each on 16 vCPUs (AMD EPYC, Intel Xeon)."]}